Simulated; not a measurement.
{"formula": "PdHfF6", "space_group": "Fm-3m", "property": "band gap and magnetic moments under pressure", "method": {"name": "r²SCAN, from cells of slightly less and more volume with the shape and atoms relaxed, at 0 K", "program": "dft", "known_error": "In our tests of r²SCAN on nine mostly stiff crystals without moments, the gap's dE/d ln V was on average 1.0 eV from the measured one and its dE/dP 7 meV per GPa, though a soft crystal's error per GPa can be many times that, and those tests say nothing of a magnet's slopes."}, "notes": ["The slopes leave out spin–orbit coupling, which can change them.", "The remaining notes are on the crystal's structure and ground state.", "With spin–orbit coupling a gap in r²SCAN is usually too narrow, so it needn't be nearer the real one than the gap without.", "r²SCAN can choose the wrong magnetic order, or give one to a crystal that really has none."], "caution": "Some of these results are doubtful; see the notes after them.", "structure": {"cell": {"a": 8.324}, "sites": [["Pd", "4a", 0, 0, 0], ["Hf", "4b", 0.5, 0.5, 0.5], ["F", "24e", 0.26, 0, 0]], "relaxed_in": "r²SCAN", "starting_structure": "a calculated one from the Open Quantum Materials Database"}, "values": {"gap_slope_with_pressure_meV_per_GPa": null, "gap_slope_with_log_volume_eV": null, "least_direct_gap_slope_with_log_volume_eV": null, "log_moment_slope_with_log_volume": 0.01, "hydrostatic_bulk_modulus_GPa": 83.3}, "ground_state": {"method": "r²SCAN", "program": "dft", "energy_above_hull_meV_per_atom": 44, "band_gap_eV": 2.78, "band_gap_with_spin_orbit_eV": 2.61, "magnetic_order": "antiferromagnetic"}, "notes_on_the_results": {"notes": ["With 2% less and more volume (steps of 0.02 in ln V), and the shape and atoms relaxed, in the same magnetic order, the pressure changes by +1.75 and −1.58 GPa, which is a bulk modulus of 83.3 GPa.", "The r²SCAN gap changes by −1 meV when squeezed and by −61 meV when stretched. Those make no single slope. The squeezed side alone gives a dE/d ln V of 0.05 eV and the stretched side −3.06, and neither counts as a result.", "The least direct gap changes by −4 meV when squeezed and by −61 meV when stretched. Those make no single slope. The squeezed side alone gives a dE/d ln V of 0.22 eV and the stretched side −3.03, and neither counts as a result.", "The integral of the spin density's size, which is 0.25 μB per atom, changes by −0.03% when squeezed and by +0.02% when stretched, so d ln m/d ln V is 0.01.", "Its elastic constants didn't settle whether the structure is mechanically stable, and these results are for it with its symmetry kept.", "The remaining notes are on the crystal's structure and ground state.", "Another structure of this formula, one built by analogy in space group R-3, lies 8 meV per atom below the crystal.", "Without a U, the gap in r²SCAN of a compound with moments on an open d shell can be several times too narrow."]}, "run_times": {"this_property": ["r²SCAN relaxation in a fixed cell, 5 runs (16 atoms, 196 k-points, spin-polarised): from 16 s (1 step) to 33 s (2 steps) on 16 vCPUs (AMD EPYC), summing to 2.0 min.", "r²SCAN single point with band energies, 3 runs (16 atoms, 196 k-points, bands at 21 k-points, spin-polarised): 15 to 22 s each on 16 vCPUs (AMD EPYC), summing to 54 s.", "Together these used 46 vCPU-minutes."]}}